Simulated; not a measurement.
{"formula": "K2NaTlO3", "space_group": "P2_1/c", "property": "surface energy and band edges", "of": {"face": "(1 0 0)", "termination": "K, with Na at 0.41 Å beneath it as cut"}, "method": {"name": "r²SCAN on a slab, with HSE06 for the band edges that are marked so", "program": "dft", "known_error": "In our tests on ten faces, ionisation energies were on average 0.4 eV off in HSE06 and 0.8 in r²SCAN, and up to 1.1 and 1.7 too low (MgO), and seven faces' affinities 0.3 and 0.4 eV off on average, and up to 0.9 and 1.2; the surface energy is untested."}, "notes": ["The cut breaks 9.6 K–O (2.79 to 3.02 Å) and 4.8 Na–O (2.31 Å) bonds per nm², for the two new faces together.", "The slab is bare and stoichiometric. A learned potential (PET-OMat) chose its cut and starting positions, from which r²SCAN relaxed it, with its middle held. A reconstruction may have been missed.", "The remaining notes are on the crystal's structure and ground state.", "The gap in r²SCAN is typically 20 to 30% too narrow, by our tests."], "values": {"surface_energy_J_per_m2": 0.36, "ionisation_energy_eV": 3.42, "electron_affinity_eV": 1.7, "ionisation_energy_hse06_eV": 4.04, "electron_affinity_hse06_eV": 1.38, "gap_at_face_eV": 1.72, "tensile_surface_stress_averaged_over_directions_N_per_m": 0.1, "outer_atoms_move_out_from_slab_middle_A": {"K": -0.12}}, "structure": {"cell": {"a": 6.304, "b": 6.947, "c": 12.024, "beta": 96.18}, "sites": [["K", "4e", 0.0709, 0.1423, 0.1395], ["K", "4e", 0.4252, 0.6647, 0.8589], ["Na", "4e", 0.3602, 0.1236, 0.9126], ["Tl", "4e", 0.1443, 0.6296, 0.0928], ["O", "4e", 0.2022, 0.1016, 0.4648], ["O", "4e", 0.2415, 0.0063, 0.7454], ["O", "4e", 0.2778, 0.6191, 0.5312]], "relaxed_in": "r²SCAN", "starting_structure": "a calculated one from the Materials Project", "slab": {"atoms": 84, "thickness_A": 18.8, "surface_cell": {"a": 6.95, "b": 12.02, "gamma": 90.0}}}, "ground_state": {"method": "r²SCAN", "program": "dft", "energy_above_hull_meV_per_atom": 1, "magnetic_order": "none"}, "notes_on_the_results": {"notes": ["The values leave out spin–orbit coupling, which takes the crystal's gap from 1.72 to 1.72 eV, and can move both band edges."]}, "run_times": {"this_property": ["The learned potential PET-OMat, first guess at the structure, which DFT may not use (28 atoms): 11 s on 4 vCPUs (AMD EPYC).", "The learned potential PET-OMat, screening and relaxations of candidate slabs, 3 runs (at most 128 atoms): from 64 s (1 face) to 8.3 min (13 faces) on 16 vCPUs (Intel Xeon), summing to 11 min.", "r²SCAN relaxation in a fixed cell, 9 runs (cell with vacuum): from 14 s (28 atoms, 9 k-points, 6 steps) to 82 s (84 atoms, 8 k-points, 6 steps) on 16 vCPUs (AMD EPYC), summing to 5.8 min.", "r²SCAN single point, 11 runs: from 10 s (28 atoms, 36 k-points) to 72 s (84 atoms, 15 k-points, cell with vacuum) on 16 vCPUs (AMD EPYC), summing to 4.8 min.", "r²SCAN single point, 6 runs: from 14 s (28 atoms, 4 k-points, cell with vacuum) to 42 s (28 atoms, 12 k-points, cell with vacuum) on 4 vCPUs (AMD EPYC), summing to 2.5 min.", "r²SCAN single point with band energies, 4 runs (cell with vacuum): from 39 s (56 atoms, 12 k-points, bands at 16 k-points) to 2.3 min (84 atoms, 15 k-points, bands at 17 k-points) on 16 vCPUs (AMD EPYC), summing to 4.7 min.", "r²SCAN single point with band energies, 2 runs (28 atoms, bands at 1 k-point): 16 s (18 k-points) and 19 s (24 k-points) on 4 vCPUs (AMD EPYC).", "HSE06 single point with band energies (28 atoms, 24 k-points, bands at 2 k-points): 30 s on 32 vCPUs (AMD EPYC).", "HSE06 single point, 4 runs (cell with vacuum): from 21 s (28 atoms, 4 k-points) to 2.1 min (56 atoms, 6 k-points) on 16 vCPUs (AMD EPYC), summing to 3.6 min.", "Together these used 8.6 vCPU-hours.", "These runs were for 5 cuts of its faces together."]}}